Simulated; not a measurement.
{"formula": "La2Ir4CuP3", "space_group": "P-4m2", "property": "Bader charges", "method": {"name": "r²SCAN, with Bader's analysis of the density", "program": "our DFT code", "known_error": "In our tests on over 100 crystals, our DFT code's and VASP's mean charges of an element differed by 0.01 e in the median, and by about 0.3 e at most, in perchlorates, where our DFT code's match a calculation with all the electrons."}, "notes": ["Sites are numbered by element in the order of the structure's list, and are given only where an element's atoms differ by 0.05 e or more.", "A Bader charge is not an oxidation state: in a salt it's usually smaller, and in an alloy it also counts how the atoms share the space.", "Our own script averages the atoms' charges, and gives any maximum of the density on a bond between two like atoms of a non-metal or metalloid to those atoms.", "Electrons between the atoms, as in an electride, count as an atom's unless the density has a maximum there.", "The values leave out spin–orbit coupling."], "values": {"mean_charges_e": {"La": 1.62, "Ir": -0.65, "Cu": 0.14, "P": -0.26}, "charges_of_unlike_sites_e": {"Ir1": -0.45, "Ir2": -0.46, "Ir3": -0.84, "P1": -0.38, "P2": -0.2}, "mean_basin_volumes_Å3": {"La": 18.8, "Ir": 19.2, "Cu": 11.5, "P": 14.6}}, "structure": {"cell": {"a": 4.143, "c": 9.888}, "sites": [["La", "2g", 0, 0.5, 0.2587], ["Ir", "1a", 0, 0, 0], ["Ir", "1b", 0.5, 0.5, 0], ["Ir", "2g", 0, 0.5, 0.6309], ["Cu", "1c", 0.5, 0.5, 0.5], ["P", "1d", 0, 0, 0.5], ["P", "2g", 0, 0.5, 0.8642]], "relaxed_in": "r²SCAN", "starting_structure": "a calculated one from the Alexandria database"}, "ground_state": {"method": "r²SCAN", "program": "our DFT code", "energy_above_hull_meV_per_atom": 49, "magnetic_order": "none"}, "run_times": {"this_property": ["Our DFT code, r²SCAN single point with Bader charges (10 atoms, 576 k-points): 57 s on 4 vCPUs (AMD EPYC)."]}}